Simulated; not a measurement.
{"formula": "BaS", "space_group": "Fm-3m", "property": "point defect", "of": {"defect": "Na on Ba's site"}, "method": {"name": "HSE06 supercell at one k-point, with the atoms held where r²SCAN+rVV10 left them after a search in PBEsol, and corrected for its size", "program": "VASP 6.6.1, with our DFT code for the band gap and the permittivities, and pydefect 0.10.1 for the correction", "known_error": "Only two deep acceptors' levels were checked, which were 0.06 and 0.13 eV deeper than measured; it binds localised holes less deeply than our study in r²SCAN, by up to 2 eV in the widest gaps."}, "notes": ["Charges from +3 to −1 were calculated, in a supercell of 54 atoms whose images lie 13.6 Å apart. There, at one mean-value k-point, away from Γ, VASP relaxed 15 defect structures with PBEsol, and then, with r²SCAN+rVV10, the best at each charge that the defect held. A relaxation stops, often at its first step in the second functional, once it is predicted to gain under 4 meV more in the first or 8 meV in the second, and that gain is counted. One that runs out of steps may have up to 50 meV left. The size correction (after Kumagai and Oba) uses a static permittivity of 12.7.", "This Na has no valence electron left to give once the defect's charge is −1, so at +1 the further holes are on the host's atoms. Only the nearest neighbours are listed, so longer bonds may be left out.", "The remaining notes are on the crystal's structure and ground state.", "The gap in r²SCAN+rVV10 is typically 20 to 30% too narrow, by our tests."], "caution": "Some of these results are doubtful; see the notes after them.", "values": {"host_band_gap_eV": 3.12, "stable_charges": null, "transition_levels": [{"charges": "+1/-1", "above_valence_band_eV": null, "below_conduction_band_eV": null}]}, "structure": {"cell": {"a": 6.392}, "sites": [["Ba", "4a", 0, 0, 0], ["S", "4b", 0.5, 0.5, 0.5]], "relaxed_in": "r²SCAN+rVV10", "starting_structure": "a measured one from the Crystallography Open Database"}, "ground_state": {"method": "r²SCAN+rVV10", "program": "our DFT code", "energy_above_hull_meV_per_atom": 0, "magnetic_order": "none"}, "notes_on_the_results": {"notes": ["VASP then ran HSE06 on three of the defect's structures and on the perfect cell, with the atoms held. Those are the states that were stable in r²SCAN or might become so, and the hybrid hasn't tested any other charge. The valence-band top is the perfect cell's highest level, moved by r²SCAN's step from its k-point to the true top, and the gap of 3.1 eV is HSE06's by our DFT code.", "As the Fermi level rises through the gap, the defect's charge seems to go from +1 to −1. (+1/−1) isn't settled: at a charge of 0, the study in r²SCAN, with self-interaction taken out, traps its hole, and the hybrid binds it less than that study does, and by under 0.6 eV if at all, on a structure from that study. Whatever that state's energy, the charges +1 and −1 cross 0.55 eV above the valence-band top and 2.57 eV below the conduction-band bottom, so the acceptor level is at least that deep. The charge of +1 may not be stable at all, since the state at a charge of 0 may lie lower.", "Counting from the valence-band top, the study from r²SCAN+rVV10's energies, in the same gap, has (+1/0) unsettled at 0.31 eV; (0/−1) at 0.56 eV. That study's energy at a charge of 0 isn't plain r²SCAN's, whose self-interaction tends to spread a carrier. The trapped hole's energy is taken from its orbital, as calculated in the same structure without that carrier.", "At a charge of −1, it has 6 S at 3.18 to 3.23 Å, where Ba had 6 S at 3.20 Å. At a charge of +1, it has 6 S at 2.79 to 3.34 Å, where Ba had 6 S at 3.20 Å, and lies 0.6 Å off the site, and 2 S atoms have moved 1.2 Å towards the defect's site, and two S have formed a bond of 2.13 Å.", "With self-interaction taken out, the study in r²SCAN traps a hole 0.56 eV from the valence-band top, at a charge of 0. Methods can differ by half an eV or more on such a carrier, even on one structure.", "These further numbers aren't settled. A state at a charge of 0 isn't counted, since a carrier is bound less than in r²SCAN with its self-interaction taken out. If it is counted, then by HSE06's own states, at +1, 0 and −1, the metastable (0/−1) lies 0.16 eV above the valence-band top.", "HSE06 often makes so wide a gap too narrow, by a few tenths of an eV or, in the widest, by over 2 eV, so levels may lie further from one edge or both than is given, and one just inside the true gap may be missed."]}, "run_times": {"this_property": ["Our DFT code, r²SCAN single point, 2 runs (2 atoms): 4 s (5×5×5 k-mesh) and 4 s (8×8×8 k-mesh) on 4 vCPUs (AMD EPYC).", "Our DFT code, r²SCAN single point with band energies, 3 runs (2 atoms, 5×5×5 k-mesh): from 3 s (bands at 6 k-points) to 5 s (bands at 47 k-points) on 4 vCPUs (AMD EPYC), summing to 12 s.", "Our DFT code, HSE06 single point with band energies (2 atoms, 5×5×5 k-mesh, bands at 2 k-points): 10 s on 16 vCPUs (Intel Xeon).", "Our DFT code, r²SCAN single point with band energies (2 atoms, 7×7×7 k-mesh, bands at 4 k-points): 4 s on 4 vCPUs (Intel Xeon).", "Our DFT code, r²SCAN DFPT Γ-point phonons, permittivity and Born charges with their ground state (2 atoms, 6×6×6 k-mesh, further k-points of its own for the field's response): 11 s on 4 vCPUs (Intel Xeon).", "pydefect, finite-size charge corrections, 20 runs: 1 to 3 s each on 4 vCPUs, summing to 40 s.", "Its runs, timed or not, include those on the perfect crystal, and the semilocal search for the defect's structures."]}}